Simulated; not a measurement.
{"title": "A matched pair for the selective deposition of Mo: Mo(CO)₆, with no inhibitor, on Mo(110) and on H-terminated cristobalite", "precursor": "Mo(CO)₆ [hexacarbonylmolybdenum]", "co-reactant": "H₂ [hydrogen]", "series": ["Selective deposition: each precursor, with no inhibitor, on two surfaces. The first is bare Mo(110), and the second is α-cristobalite SiO₂(101) with 4.9 Si–H per nm²", "Selective deposition: Mo(CO)₆ [hexacarbonylmolybdenum], with no inhibitor, on two surfaces. The first is bare Mo(110), and the second is each member in turn"], "method": "Plane-wave PAW DFT, on periodic slabs. Learned potentials quenched any glass and proposed the poses and paths, and r²SCAN+rVV10 refined the lowest, so it gives the structures, bond lengths and charges. The other functionals' energies are single points on those structures, with hybrids only where the slab has a gap. A lower pose or path may exist, and only a few sorts of first reaction were searched.", "known_errors": "Such calculations failed our test of whether they predict a measured selectivity. A kinetic rule, which we fixed beforehand, turned their energies into a call of growth on one surface, on the other, or with no selectivity. It was right for 22 of 50 published cases (44%), where always saying “no selectivity” is right for 25. Of the 25 selective cases it got 6 and had 3 backwards, and it called 9 of the other 25 selective. Where all the functionals agreed it was right for 19 of 38. On 24 further cases it got 11, as does that same guess. This tests the slabs, the energies and that rule together, and says nothing of any one energy's accuracy. The simpler comparisons of rates that are given here weren't tested themselves, and neither they nor the methods' agreement should be read as a forecast of whether or where a film grows. Each surface is one small, ideal patch, which is taken to stay as it is. A rate is that of the most reactive site that was found, however scarce, so a face with few such sites can seem as reactive as one with many. Steps, grain boundaries, dirt, later reactions, the precursor's decomposition in the gas and the growth of nuclei are left out, so a ratio of first steps' rates isn't a film's selectivity. This method's transition states missed our check against measurements: r²SCAN+rVV10 put 18 of 19, mostly of small molecules on silicon and metals, lower against the gas than experiments do, and was off by 0.38 eV on average (76% of their mean size, or 3.7 decades in a rate at 250 °C), and rev-vdW-DF2 by 0.30 eV (59%). A second check judged r²SCAN+rVV10's mean errors by pass marks that we fixed beforehand. Its measurements are mostly of small molecules, and its desorptions mostly of weakly bound ones, near 200 K. The 55 free-energy barriers to desorption from metals were 22% off, mostly too high, which passes, but is no better than guessing one value for all (rev-vdW-DF2 was 30% off, mostly too low, and misses). Without Au and Ag r²SCAN+rVV10's error is 32%, which would miss. The 31 on bare oxides and graphite were 18% off, which passes (rev-vdW-DF2 was 29% off, and misses). The 20 prefactors of desorption were 1.5 decades off, mostly too high, which only just passes, but is no better than guessing one value for all. The 16 free-energy barriers to a first reaction on metals were 26% off, mostly too low, which misses (rev-vdW-DF2 was 26% off, mostly too low, and misses). The 14 free-energy barriers to a layer's decomposition on metals were 51% off, mostly too high, which misses, and is no better than guessing one value for all (rev-vdW-DF2 was 50% off, and misses). The worst was four times too high, in a perfect layer that left its fragments no free site, and 3 more layers gave no value. The 10 chances that a precursor reacts at a collision were 4.2 decades off, too high in 8, which misses, and is no better than guessing one value for all (rev-vdW-DF2 was 4.0 decades off, too high in 8, and misses). About half of those references are our estimates from the dose that saturates a face, whereas the calculation is for its best site. The 12 chances that H₂ or CH₄ reacts at a collision with a metal were 1.6 decades off, too high in 12, which passes (rev-vdW-DF2 was 1.0 decades off, too high in 10, and passes). The 43 full layers' densities were 27% off, which misses. On metals the outcome was right for 42 of 43 molecules that react on heating, and 18 of 27 that leave whole, which misses. Another 5 of its slowest cases hadn't ended. No rate was checked for a precursor of Mo, Ru or Hf, on a native oxide, or for any precursor on a layer.", "definitions": "Energies are electronic ones, in eV, with no zero-point term. A binding energy, a top and a reaction energy count from the surface and the molecule apart, and are negative where they lie lower. A reaction's top is its highest saddle, or what stands in for one, and its products may lie higher still. Its barrier is that top above the whole molecule's bound state, as it's given. No barrier was searched between that state and the gas or a path's start, so the desorption barrier is taken as the binding's size. A reaction's values are those of the site where its path was followed, and its product may lie lower at another. A table of the fastest reaction's rates takes each method's own fastest at each temperature. A star marks what is bound to the surface, and ·H a molecule or ligand that has taken up a hydrogen.", "rates": {"about": "Rates are by transition-state theory, from each named method's energies on r²SCAN+rVV10's structures, with a value for each temperature. The spread is the range of the methods' logarithms. rev-vdW-DF2 and optB88-vdW are close kin, so their agreement shows little. Gases are ideal, with their translation, rigid rotation, symmetry number and spin. Calculated vibrations are r²SCAN+rVV10's harmonic ones, of the whole molecule and of the surface's light atoms that it engages. A small imaginary one counts as real, and any under 50 cm⁻¹ is raised to that. Every site is taken to cover 0.2 nm², to match the calculated one, to ignore its neighbours and to trap each molecule that strikes it while it's empty. Desorption follows from that by detailed balance. “At once” marks a constant over kT/h, about 10¹³ s⁻¹, where this theory fails and no spread is given. A reaction's rate is how fast an unreacted site is converted for good, if that were its only reaction. A product can fall back until its by-product leaves, or until a further step uses it up, which is assumed to take a second. Only the time that a site spends unreacted is counted, so a rate can exceed that step's. An H atom that splits off an arriving molecule on a metal is assumed not to return. The rate includes the wait for a molecule, so it can't exceed the collisions, and methods that all reach that limit may still differ on the barrier. Tunnelling, other conformers and a weakly bound molecule's free gliding are left out, so the spread isn't the whole error. These are single steps on an ideal face, and not rates of growth.", "celsius": [150, 250, 350], "pressures_Pa": {"precursor": 10, "co-reactant": 100}}, "surfaces": {"Mo(110)": {"is": "bare Mo(110)", "work_function_eV": {"r²SCAN+rVV10": 4.74}}, "H-terminated cristobalite": {"is": "α-cristobalite SiO₂(101) with 4.9 Si–H per nm²", "slab's_band_edges_from_the_vacuum_eV": {"r²SCAN+rVV10": {"highest_filled": -8.14, "lowest_empty": -0.74}, "HSE06-D3(BJ)": {"highest_filled": -8.93, "lowest_empty": -0.38}}}}, "precursor_on_the_clean_surfaces": {"Mo(110)": {"cell": "1.12 nm², 64 atoms before the gas, 3×3 k-points and 540 eV", "doubts": ["Some of these results are doubtful; see the notes after them."], "whole_molecule": {"held_by": "9 bonds between its C and the face's Mo, 4 bonds between its Mo and the face's Mo and 5 bonds between its O and the face's Mo", "shortest_distances_Å": {"its C to the face's Mo": 2.02, "its Mo to the face's Mo": 2.69, "its O to the face's Mo": 2.12}, "its_most_stretched_bond": "Mo–C, by 22%", "bader_charge_of_the_bound_molecule_e": -3.18, "binding_energy_eV": {"r²SCAN+rVV10": -5.35, "rev-vdW-DF2": -4.77, "optB88-vdW": -4.51, "spread": "0.84 eV (16%)"}, "vibrations": "calculated", "desorption": {"log10_prefactor_per_second_at_250_C": 20.0, "log10_rate_constant_per_second": {"r²SCAN+rVV10": [-44.3, -32.0, -23.7], "rev-vdW-DF2": [-37.4, -26.4, -19.0], "optB88-vdW": [-34.3, -23.9, -16.9], "spread": [10.0, 8.1, 6.8]}}}, "fastest_reaction_by_r²SCAN+rVV10_at_250_C": {"equation": "Mo(CO)₆ → Mo(CO)₅* + CO*", "doubts": ["Some of these results are doubtful; see the notes after them."], "sort": "scission of its Mo–CO bond", "lengths_at_its_top_Å": {"Mo–C, parting": 2.7}, "bader_charge_of_the_gas's_atoms_at_its_end_e": -3.06, "barrier_eV": {"r²SCAN+rVV10": 0.04, "rev-vdW-DF2": 0.15, "optB88-vdW": 0.19, "spread": "0.15 eV"}, "top_eV": {"r²SCAN+rVV10": -5.31, "rev-vdW-DF2": -4.62, "optB88-vdW": -4.32, "spread": "0.99 eV (19%)"}, "reaction_energy_eV": {"r²SCAN+rVV10": -5.92, "rev-vdW-DF2": -5.3, "optB88-vdW": -5.03, "spread": "0.89 eV (15%)"}, "vibrations": "calculated", "log10_prefactor_per_second_at_250_C": 12.5, "notes_on_the_results": {"doubts": ["One of its bonds parts where no saddle was located, so its saddle is that of another stage.", "Its reaction energy is that of a lower form of the product, to which no way was calculated."]}}, "log10_rate_of_the_fastest_reaction_per_site_per_second": {"r²SCAN+rVV10": [4.2, 4.1, 4.1], "rev-vdW-DF2": [4.2, 4.1, 4.1], "optB88-vdW": [4.2, 4.1, 4.1], "spread": [0.0, 0.0, 0.0]}, "notes_on_the_results": {"doubts": ["The bound molecule has a bond far longer than in the gas (Mo–C, by 22%), so it's only loosely called whole."]}}, "H-terminated cristobalite": {"cell": "1.63 nm², 104 atoms before the gas, 1×1 k-points and 540 eV", "whole_molecule": {"held_by": "no bond or hydrogen bond, going by distances", "shortest_distances_Å": {"its O to the face's Si": 3.43}, "bader_charge_of_the_bound_molecule_e": -0.02, "binding_energy_eV": {"r²SCAN+rVV10": -0.41, "rev-vdW-DF2": -0.33, "optB88-vdW": -0.52, "HSE06-D3(BJ)": -0.51, "ωB97M-V": -0.44, "spread": "0.19 eV (46%)"}, "vibrations": "calculated", "desorption": {"log10_rate_constant_per_second": {"r²SCAN+rVV10": [12.9, "at once", "at once"], "rev-vdW-DF2": ["at once", "at once", "at once"], "optB88-vdW": [11.6, 12.5, "at once"], "HSE06-D3(BJ)": [11.7, 12.7, "at once"], "ωB97M-V": [12.5, "at once", "at once"]}}}, "fastest_reaction_by_r²SCAN+rVV10_at_250_C": {"equation": "Mo(CO)₆ → Mo(CO)₅* + CO", "doubts": ["Some of these results are doubtful; see the notes after them."], "sort": "loss of its CO to the gas", "lengths_at_its_top_Å": {"Mo–C, parting": 3.28, "Mo–O, forming": 3.01}, "barrier_eV": {"r²SCAN+rVV10": 1.58, "rev-vdW-DF2": 1.61, "optB88-vdW": 1.54, "HSE06-D3(BJ)": 1.53, "ωB97M-V": 1.44, "spread": "0.17 eV (11%)"}, "top_eV": {"r²SCAN+rVV10": 1.17, "rev-vdW-DF2": 1.29, "optB88-vdW": 1.02, "HSE06-D3(BJ)": 1.03, "ωB97M-V": 0.99, "spread": "0.30 eV (26%)"}, "reaction_energy_with_the_by_product_in_the_gas_eV": {"r²SCAN+rVV10": 0.97, "rev-vdW-DF2": 1.04, "optB88-vdW": 0.82, "HSE06-D3(BJ)": 0.82, "ωB97M-V": 0.74, "spread": "0.30 eV (31%)"}, "desorption_barrier_of_the_by_product_eV": {"r²SCAN+rVV10": 0.12, "rev-vdW-DF2": 0.11, "optB88-vdW": 0.16, "HSE06-D3(BJ)": 0.15, "ωB97M-V": 0.13, "spread": "0.05 eV (42%)"}, "vibrations": "calculated", "log10_prefactor_per_second_at_250_C": 13.4, "notes_on_the_results": {"doubts": ["Another proposed path, which might be lower, came to nothing in DFT.", "Its saddle is very loose, or another motion's."]}}, "log10_rate_of_the_fastest_reaction_per_site_per_second": {"r²SCAN+rVV10": [-14.0, -11.2, -9.3], "rev-vdW-DF2": [-15.4, -12.3, -10.2], "optB88-vdW": [-12.2, -9.7, -8.0], "HSE06-D3(BJ)": [-12.3, -9.8, -8.1], "ωB97M-V": [-11.9, -9.5, -7.8], "spread": [3.5, 2.8, 2.4]}}}, "co_reactant_on_the_clean_surface": {"Mo(110)": {"cell": "1.12 nm², 64 atoms before the gas, 3×3 k-points and 510 eV", "whole_molecule": {"held_by": "2 bonds between its H and the face's Mo", "shortest_distances_Å": {"its H to the face's Mo": 1.88}, "its_most_stretched_bond": "H–H, by 17%", "bader_charge_of_the_bound_molecule_e": -0.17, "binding_energy_eV": {"r²SCAN+rVV10": -0.5, "rev-vdW-DF2": -0.4, "optB88-vdW": -0.35, "spread": "0.15 eV (30%)"}, "vibrations": "calculated", "desorption": {"log10_prefactor_per_second_at_250_C": 14.5, "log10_rate_constant_per_second": {"r²SCAN+rVV10": [9.2, 10.2, 10.9], "rev-vdW-DF2": [10.3, 11.1, 11.7], "optB88-vdW": [10.9, 11.6, 12.1], "spread": [1.7, 1.4, 1.2]}}}, "fastest_reaction_by_r²SCAN+rVV10_at_250_C": {"equation": "H₂ → H* + H*", "sort": "scission of its H–H bond", "lengths_at_its_top_Å": {"H–H, parting": 1.06}, "bader_charge_of_the_gas's_atoms_at_its_end_e": -0.98, "barrier_eV": {"r²SCAN+rVV10": 0.05, "rev-vdW-DF2": 0.07, "optB88-vdW": 0.08, "spread": "0.03 eV"}, "top_eV": {"r²SCAN+rVV10": -0.45, "rev-vdW-DF2": -0.34, "optB88-vdW": -0.27, "spread": "0.18 eV (40%)"}, "reaction_energy_eV": {"r²SCAN+rVV10": -1.62, "rev-vdW-DF2": -1.41, "optB88-vdW": -1.33, "spread": "0.29 eV (18%)"}, "vibrations": "calculated"}, "log10_rate_of_the_fastest_reaction_per_site_per_second": {"r²SCAN+rVV10": [6.3, 6.2, 6.2], "rev-vdW-DF2": [6.3, 6.2, 6.1], "optB88-vdW": [6.2, 6.2, 6.1], "spread": [0.1, 0.0, 0.1]}}}, "comparison": {"about": "These are calculated steps on ideal slabs, and no forecast of whether or where a film grows, even where the methods agree. A rule that we built on such steps called 22 of 50 published cases of selective deposition rightly (44%), where always saying “no selectivity” gets 25. What follows comes from the same states as the rates above. The precursor's uptake is how often an empty site gains it for at least a second. Where the bound molecule stays that long, every collision is assumed to count, less any that a calculated saddle before that state turns back. Otherwise it's the collisions times the chance of its likeliest reaction that leaves its central atom there. It has a range where a product can fall back or carry that atom off, or where the whole molecule, if it ignored its neighbours, would fill most sites but leaves within a second, as the further step that uses that state up takes a second or no time. Where r²SCAN+rVV10 has a by-product leave within that second, its calculated exit is the further step, and gives no range.", "log10_of_the_precursor's_uptake_on_Mo(110)_over_that_on_H-terminated cristobalite": {"r²SCAN+rVV10": [18.2, 15.4, 13.4], "rev-vdW-DF2": [19.6, 16.4, 14.3], "optB88-vdW": [16.4, 13.8, 12.1], "spread": [3.2, 2.6, 2.2]}, "at_250_C": "By r²SCAN+rVV10, on Mo(110) the precursor binds by 5.4 eV and stays, and is assumed to be taken up at every collision, which is an upper limit, as any barrier on its way in is left out. On Mo(110) its bound state already has a bond far longer than in the gas, and so is partly reacted. On H-terminated cristobalite the precursor is taken up by reacting (Mo(CO)₆ → Mo(CO)₅* + CO), at under 10^-10 s⁻¹. On H-terminated cristobalite that reaction may have an easier way than the one that is given, so the rate may be too low. Its calculated uptake is at least tenfold faster on Mo(110) by all 3 methods."}, "run_times": {"about": "Measured hours of all the calculations that this pair draws on, most of which other records share. A card is a GPU.", "programs": ["dft", "dft", "PET-MAD-S 1.6.0", "simple-dftd3 1.7"], "r²SCAN+rVV10": {"core_hours": 290.85}, "rev-vdW-DF2": {"core_hours": 15.03}, "optB88-vdW": {"core_hours": 17.11}, "HSE06-D3(BJ)": {"core_hours": 16.18}, "ωB97M-V": {"core_hours": 26.35, "card_hours": 0.01}, "searches, and other runs": {"core_hours": 64.8, "card_hours": 0.04}}}